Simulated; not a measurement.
{"formula": "C5H14N2O7Se2V", "space_group": "P2_1", "property": "relaxed structure and formation energy", "method": {"name": "r²SCAN+rVV10", "program": "dft", "known_error": "On molecular and organic crystals with hydrogen in our tests, none with a Hubbard U, it put 14 formation energies 0.1 eV per atom below their measured enthalpies, and made volumes 5% too small, on average. Its competing phases and elements may have used any of our builds. Put on one zero, their energies agreed within 0.13 meV per atom in nine of ten, but about one magnetic run in fifty ended in another state."}, "notes": ["The hull is built from a list of measured and predicted phases of these elements, in the same method. Most of those were relaxed by a learned potential and then loosely by DFT, which in a few left the potential's cell as it was.", "In our tests the cohesive energies of 22 transition metals missed by 0.4 eV per atom on average, and a compound carries its elements' errors in proportion.", "The formation energy leaves out zero-point energy, which matters with so much hydrogen, and in our tests those of compounds rich in N–H bonds lay 0.06 to 0.19 eV per atom below their measured enthalpies.", "An organic compound can lie far above the hull and still keep, since its bonds change only over high barriers.", "The groups are judged by their atoms' distances, and leave out bonds to metals.", "A label such as N1 counts that element's sites, in the structure's order.", "Our list of phases has no other structure of this formula, so none was compared.", "Without a U, the gap in r²SCAN+rVV10 of a compound with moments on an open d shell can be several times too narrow.", "r²SCAN+rVV10 can choose the wrong magnetic order, or give one to a crystal that really has none."], "caution": "Some of these results are doubtful; see the notes after them.", "structure": {"cell": {"a": 7.861, "b": 8.545, "c": 8.705, "beta": 90.24}, "sites": [["N", "2a", 0.0933, 0, 0.1793], ["N", "2a", 0.1093, 0.7464, 0.6985], ["H", "2a", 0.0572, 0.4986, 0.3809], ["H", "2a", 0.1018, 0.4732, 0.1863], ["H", "2a", 0.1156, 0.2081, 0.4244], ["H", "2a", 0.123, 0.5596, 0.9505], ["H", "2a", 0.1295, 0.9416, 0.2814], ["H", "2a", 0.1372, 0.3791, 0.8457], ["H", "2a", 0.1403, 0.2143, 0.0726], ["H", "2a", 0.1537, 0.5244, 0.602], ["H", "2a", 0.1548, 0.8057, 0.7962], ["H", "2a", 0.1543, 0.9365, 0.0899], ["H", "2a", 0.16, 0.8011, 0.5997], ["H", "2a", 0.2658, 0.4412, 0.3232], ["H", "2a", 0.2988, 0.1541, 0.205], ["H", "2a", 0.3136, 0.5923, 0.7298], ["V", "2a", 0.3978, 0.1477, 0.7498], ["C", "2a", 0.08, 0.2568, 0.3122], ["C", "2a", 0.0938, 0.5, 0.8426], ["C", "2a", 0.1302, 0.4276, 0.3007], ["C", "2a", 0.1619, 0.1611, 0.1854], ["C", "2a", 0.1768, 0.5846, 0.7107], ["O", "2a", 0.1945, 0.1587, 0.7593], ["O", "2a", 0.2223, 0.8725, 0.4364], ["O", "2a", 0.2476, 0.828, 0.9686], ["O", "2a", 0.4429, 0.9435, 0.6515], ["O", "2a", 0.4822, 0.0472, 0.9378], ["O", "2a", 0.4713, 0.2412, 0.5548], ["O", "2a", 0.4856, 0.3419, 0.8452], ["Se", "2a", 0.4296, 0.921, 0.4546], ["Se", "2a", 0.4604, 0.8473, 0.9623]], "relaxed_in": "r²SCAN+rVV10", "before_relaxation": {"source": "a measured one from the Crystallography Open Database", "space_group": "P2_1", "cell": {"a": 7.973, "b": 8.606, "c": 8.781, "beta": 90.02}, "sites": [["N", "2a", 0.0955, 0, 0.1851], ["N", "2a", 0.1065, 0.7475, 0.699], ["H", "2a", 0.0652, 0.4924, 0.3561], ["H", "2a", 0.1068, 0.4617, 0.1842], ["H", "2a", 0.1209, 0.2218, 0.4063], ["H", "2a", 0.124, 0.541, 0.9251], ["H", "2a", 0.1272, 0.9538, 0.2791], ["H", "2a", 0.129, 0.3891, 0.8235], ["H", "2a", 0.135, 0.21, 0.0824], ["H", "2a", 0.1442, 0.5324, 0.6049], ["H", "2a", 0.1437, 0.797, 0.7896], ["H", "2a", 0.1437, 0.9431, 0.1034], ["H", "2a", 0.1522, 0.7997, 0.6131], ["H", "2a", 0.2462, 0.4412, 0.308], ["H", "2a", 0.2776, 0.1608, 0.2005], ["H", "2a", 0.2909, 0.5843, 0.7166], ["V", "2a", 0.4095, 0.1379, 0.7497], ["C", "2a", 0.081, 0.2595, 0.307], ["C", "2a", 0.0905, 0.495, 0.8287], ["C", "2a", 0.1285, 0.4298, 0.2871], ["C", "2a", 0.1584, 0.1617, 0.181], ["C", "2a", 0.1697, 0.5838, 0.7007], ["O", "2a", 0.2095, 0.1534, 0.7544], ["O", "2a", 0.2252, 0.8823, 0.443], ["O", "2a", 0.2429, 0.8261, 0.9697], ["O", "2a", 0.4508, 0.9332, 0.652], ["O", "2a", 0.4811, 0.0349, 0.94], ["O", "2a", 0.4883, 0.2286, 0.5557], ["O", "2a", 0.4985, 0.3305, 0.8455], ["Se", "2a", 0.4322, 0.9128, 0.458], ["Se", "2a", 0.4518, 0.8396, 0.9649]]}}, "values": {"formation_energy_eV_per_atom": -0.641, "energy_above_hull_meV_per_atom": 220, "cohesive_energy_eV_per_atom": 4.23, "band_gap_eV": 2.16, "gap_is_direct": false, "least_direct_gap_eV": 2.17, "density_g_per_cm3": 2.4, "volume_Å3_per_atom": 9.43, "magnetic_order": "ferromagnetic", "kind_of_order_is_decided_in_this_method": false, "net_moment_μB_per_formula_unit": 1.0, "covalent_groups_of_non_metals_per_formula_unit": {"C5H14N2": 1, "SeO3": 2}, "dimensions_of_bonding": 2, "is_polar": true, "nearest_neighbours_Å": {"N–H": 1.05, "H–C": 1.09, "H–O": 1.59, "V–O": 1.6, "O–Se": 1.68}, "neighbours": {"N1 and N2": "2 H at 1.05 to 1.06 Å (105 to 108° apart) and 2 C at 1.48 to 1.49 Å (C–N–C 111 to 115°)", "H1, H2, H3, H4, H6, H7, H8, H12, H13 and H14": "1 C at 1.09 to 1.10 Å", "H5, H9, H10 and H11": "1 N at 1.05 to 1.06 Å, facing 1 O at 1.59 to 1.68 Å (N–H···O 157 to 174°)", "V": "5 O (1 at 1.60 and 4 at 1.96 to 1.98 Å) [VO₅ square pyramid]", "C1": "1 H at 1.10 Å, 1 N at 1.49 Å and 2 C at 1.51 and 1.52 Å", "C2, C4 and C5": "2 H at 1.09 Å (108 to 111° apart), 1 N at 1.48 Å and 1 C at 1.51 to 1.52 Å (N–C–C 110 to 112°)", "C3": "3 H at 1.09 Å and 1 C at 1.51 Å", "O1": "1 V at 1.60 Å", "O2": "2 H at 1.62 and 1.64 Å (bonded to other atoms) and 1 Se at 1.69 Å", "O3": "1 H at 1.59 Å (bonded to another atom) and 1 Se at 1.68 Å", "O4, O5, O6 and O7": "1 Se at 1.72 to 1.73 Å and 1 V at 1.96 to 1.98 Å (Se–O–V 120 to 123°)", "Se1 and Se2": "3 O at 1.68 to 1.73 Å [SeO₃ trigonal pyramid]"}, "lowest_mixture_of_other_formulas": [{"formula": "(NH4)4(CO3)(HCO3)2·H2O", "space_group": "Fmm2", "share_of_atoms": 0.219, "formation_energy_eV_per_atom": -0.915, "structure_is_from": "the Materials Project"}, {"formula": "H2O", "space_group": "R-3", "share_of_atoms": 0.216, "formation_energy_eV_per_atom": -1.067, "structure_is_from": "the Materials Project"}, {"formula": "(NH4)2Se5", "space_group": "P2_1/c", "share_of_atoms": 0.194, "formation_energy_eV_per_atom": -0.278, "structure_is_by_analogy": true}, {"formula": "C", "share_of_atoms": 0.136}, {"formula": "(NH4)2CO3·H2O", "space_group": "Pnma", "share_of_atoms": 0.128, "formation_energy_eV_per_atom": -0.855, "structure_is_from": "OQMD"}, {"formula": "V3O5(OH)", "space_group": "P2_1/c", "share_of_atoms": 0.107, "formation_energy_eV_per_atom": -2.485, "structure_is_by_analogy": true}], "energy_above_that_mixture_meV_per_atom": 220}, "measured": ["Measured at 100 K: a = 7.973 Å, b = 8.606 Å, c = 8.781 Å and β = 90.02° (Olshansky et al., Inorganic Chemistry, 2014; COD 4341435). The relaxed volume is 3.0% smaller. In the measured cell, the relaxed fractional coordinates put every atom but H within 0.16 Å of its measured place, and every H within 0.26 Å. A measured place of H is often rough, above all where it was found with X-rays, which hardly see H and put it too near the atom that it is bonded to.", "Measured: volume 9.72 Å³/atom (100 K, diffraction)."], "notes_on_the_results": {"notes": ["DFT reaches this structure both by itself and after a learned potential has taken the relaxation's first steps. No distortion of lower symmetry was looked for, except any that an order of spins or orbitals brings, so the crystal may be unstable against one.", "Through its 5 O, V shares corners with 4 Se. Through its 3 O, each Se shares corners with 2 V. That count leaves out N and C.", "The strongest bonds, judged by their lengths, form layers and separate C₅H₁₄N₂ groups, and the shortest contact between those is H–O at 1.59 Å. Between atoms other than H it is N–O at 2.65 Å.", "The formation energy is relative to N₂ molecules, H₂ molecules, bcc V, graphite, O₂ molecules and trigonal Se.", "The relaxed crystal is itself among the listed phases, and the Materials Project or the COD lists a sample in its space group.", "The magnetic order is undecided, since the lowest states are too close to rank with confidence.", "The band gap is indirect, from Γ to a point near k = (0.5, 0.33, 0). Both edges of the gap belong to the majority spin. The least direct gap within one spin lies at the zone-boundary point k = (0.5, 0, 0). Here k is in the reciprocal axes of the conventional cell."]}, "run_times": {"relaxation_and_ground_state": ["The learned potential PET-OMat, first guess at the structure, which DFT may not use (62 atoms): 51 s on 4 vCPUs (AMD EPYC).", "r²SCAN+rVV10 single point, 14 runs: from 12 s (62 atoms, 3×3×3 k-mesh, light settings) to 77 s (124 atoms, 8 k-points, spin-polarised, light settings) on 16 vCPUs, summing to 6.8 min.", "r²SCAN+rVV10 relaxation, 4 runs (spin-polarised): from 65 s (62 atoms, 12 k-points, 9 steps) to 3.2 min (62 atoms, 3×3×3 k-mesh, 14 steps) on 16 vCPUs (AMD EPYC), summing to 7.5 min.", "r²SCAN+rVV10 single point with band energies, 2 runs (62 atoms, 72 k-points, spin-polarised): 1.8 min (bands at 51 k-points) and 2.0 min (bands at 38 k-points) on 16 vCPUs (AMD EPYC).", "Together these used 4.9 vCPU-hours."]}}